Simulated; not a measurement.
{"material": "amorphous Tb₂O₃ on monolayer WSe₂", "family": "amorphous insulators on monolayer channels", "design": {"channel": "WSe2", "host": "Tb", "guest": null, "share": 0.1, "nitrogen": 0}, "what": "one periodic stack of amorphous Tb₂O₃ and monolayer WSe₂, with two interfaces", "formula": "Tb46W12H8O73Se24", "method": "A stack is periodic, with one perfect trigonal prismatic sheet of 12 formula units between the two faces of a film of the insulator. The film was melted and quenched alone by the learned potential PET-MAD, with every mass set to 25 u, and four hydrogens on each face, which extra anions balance (two H₂O in an oxide). Restraints kept it within 21 Å, the anions apart, and each hydrogen on an anion near its face. That potential, with D3's dispersion, laid the sheet on the film and set the stack's height. Then r²SCAN+rVV10 relaxed its atoms for up to about eight steps at Γ, and r²SCAN at one other k-point lined up the sheet and the film's middle by the potentials at their atoms. The insulator's edges are medians over 6 cells of the glass alone, which PET-MAD quenched and r²SCAN relaxed. They are from PBE0 with 1/ε∞ of exact exchange, in one snapshot of PET-MAD's zero-point and 300 K vibrations. The sheet is cut from the 2H crystal, as r²SCAN+rVV10 relaxes that. Its edges are the free sheet's in HSE06, each moved as spin–orbit coupling moves r²SCAN's. The code is our DFT code, but for the crystal, the spin–orbit shifts and the glass's ε∞, which are VASP's.", "check_against_measurements": {"summary": "This method failed its check, against 20 barriers for holes by photoemission on MoS₂ and WS₂ of one or more layers. A change of insulator was 1.31 eV off (root mean square), where 0.5 was allowed and predicting no change gives 1.28. The values were 1.0 eV off, and the worst, one each of TiO₂ and ZnO, 2.5 eV. Three changes of channel on silica were 0.95 eV off, against 0.57. Six conduction edges by internal photoemission were from 0.4 eV too low to 1.4 eV too high. These figures are from before hydrogen was tethered to the anions in the melt. The channel's gap, which the barrier for electrons subtracts, is unchecked, as are the density, the permittivity and the bonds.", "properties": {}}, "known_limit": "Where our DFT code holds a lanthanide's 4f shell in the core, it uses pslibrary's PAW files with an added f projector. That projector was set by agreement with VASP, so a repeat in VASP isn't wholly independent.", "caveats": ["The barriers rest on the dipoles of the film's faces, which the potential and the assumed amount of hydrogen set, and the standard errors leave that out. The potential feels no long-range field, and nothing keeps a film unpolarised. So a stack's barriers are for the film's middle, between faces whose own can differ by 2 eV. An insulator that is grown on a sheet may meet it quite differently, and its screening of the sheet's gap isn't included.", "A stack has a gap if r²SCAN gives it over 0.3 eV at its one k-point. The others are averaged in, and the mean is unsound if they are the majority.", "The learned potential treated Tb as Y. DFT has Tb with its 4f shell in the core, so the edges leave out any 4f levels.", "By our own rule, a cell is partly crystallised if its cations' strongest Bragg peak is over half a perfect crystal's. Glassy ones have 0.15 to 0.4 of it, and some lie between.", "The hybrid's gaps of these glasses can miss those of real films by about 2 eV either way. Silica's is 9.9 eV against a measured 8.9 (Afanas'ev and Stesmans, 2000).", "The quick quench leaves defects in some films, such as molecules of water, or silicon with under four anions."], "this_stack": {"electron_barrier_ev": 2.925, "hole_barrier_ev": 0.47, "r2scan_gap_at_one_k_point_ev": 1.33}, "mean_of_all_stacks": {"electron_barrier_ev": 2.622, "hole_barrier_ev": 0.774, "percent_with_a_gap": 100.0}, "partly_crystallised": false, "strongest_bragg_peak_of_the_cations": 0.309, "closest_pair_across_without_hydrogen": {"atoms": "Se–O", "angstrom": 3.03}, "hydrogens_on_no_anion": 0, "oxygens_with_two_or_more_hydrogens": 0, "quench_ps": 15.0, "structure_from_learned_potential": {"lattice_angstrom": [[11.424, 0.0, 0.0], [-5.712, 9.894, 0.0], [0.0, 0.0, 25.844]], "sites_fractional": [["W", 0.1713, 0.6797, 0.0676], ["Se", 0.839, 0.3465, 0.0027], ["Se", 0.8356, 0.3454, 0.1318], ["W", 0.3374, 0.0098, 0.0671], ["Se", 0.0057, 0.6799, 0.0027], ["Se", 0.004, 0.6791, 0.1323], ["W", 0.1705, 0.1816, 0.0678], ["Se", 0.8392, 0.8483, 0.0024], ["Se", 0.8362, 0.8449, 0.1303], ["W", 0.3377, 0.5139, 0.0671], ["Se", 0.0041, 0.1816, 0.0037], ["Se", 0.0031, 0.1789, 0.1323], ["W", 0.5041, 0.8464, 0.0664], ["Se", 0.1703, 0.5124, 0.0032], ["Se", 0.1715, 0.5135, 0.1321], ["W", 0.5039, 0.3459, 0.0663], ["Se", 0.1726, 0.015, 0.0049], ["Se", 0.1713, 0.0135, 0.1315], ["W", 0.6704, 0.6795, 0.0656], ["Se", 0.3365, 0.3465, 0.003], ["Se", 0.3389, 0.3478, 0.1313], ["W", 0.8372, 0.014, 0.0671], ["Se", 0.5027, 0.6789, 0.0018], ["Se", 0.5062, 0.6812, 0.1303], ["W", 0.6718, 0.1786, 0.0663], ["Se", 0.3366, 0.8445, 0.0022], ["Se", 0.3382, 0.8451, 0.132], ["W", 0.8385, 0.5132, 0.067], ["Se", 0.5028, 0.1773, 0.0027], ["Se", 0.5046, 0.1771, 0.1293], ["W", 0.0044, 0.8451, 0.0676], ["Se", 0.6712, 0.5118, 0.0019], ["Se", 0.6714, 0.5144, 0.1301], ["W", 0.0039, 0.3469, 0.0681], ["Se", 0.6712, 0.0126, 0.0018], ["Se", 0.6701, 0.0123, 0.1312], ["O", 0.1262, 0.9244, 0.2546], ["O", 0.9537, 0.2021, 0.2855], ["O", 0.9153, 0.2652, 0.8411], ["O", 0.169, 0.1514, 0.4433], ["O", 0.9051, 0.5002, 0.2751], ["Tb", 0.7911, 0.6506, 0.5808], ["Tb", 0.8041, 0.0114, 0.6968], ["Tb", 0.5327, 0.6479, 0.6779], ["Tb", 0.3387, 0.0867, 0.7142], ["Tb", 0.7644, 0.7558, 0.7962], ["Tb", 0.4339, 0.4189, 0.2817], ["O", 0.3504, 0.7265, 0.3805], ["Tb", 0.3865, 0.7152, 0.2985], ["O", 0.61, 0.5804, 0.7463], ["Tb", 0.5783, 0.5126, 0.3963], ["O", 0.8805, 0.59, 0.5153], ["O", 0.2979, 0.4674, 0.5043], ["Tb", 0.2751, 0.0476, 0.5868], ["O", 0.4396, 0.6578, 0.5982], ["O", 0.5224, 0.9905, 0.5972], ["O", 0.2947, 0.898, 0.5418], ["Tb", 0.3231, 0.2846, 0.4982], ["O", 0.6335, 0.2934, 0.8928], ["O", 0.5534, 0.861, 0.4974], ["O", 0.6495, 0.0773, 0.7128], ["O", 0.8212, 0.9222, 0.2528], ["O", 0.1453, 0.0784, 0.7006], ["Tb", 0.5088, 0.019, 0.5135], ["Tb", 0.1073, 0.7196, 0.5235], ["O", 0.4564, 0.1999, 0.5366], ["Tb", 0.6638, 0.1723, 0.6353], ["O", 0.6925, 0.2055, 0.4732], ["Tb", 0.6826, 0.3788, 0.5079], ["O", 0.3943, 0.2962, 0.874], ["Tb", 0.2481, 0.4652, 0.5893], ["O", 0.9257, 0.7463, 0.7463], ["O", 0.65, 0.5471, 0.6456], ["O", 0.508, 0.6383, 0.4358], ["Tb", 0.2454, 0.846, 0.401], ["O", 0.6756, 0.8622, 0.7611], ["Tb", 0.0927, 0.712, 0.2751], ["O", 0.2575, 0.2078, 0.2854], ["O", 0.175, 0.5687, 0.2869], ["O", 0.6419, 0.5809, 0.8493], ["Tb", 0.5702, 0.2039, 0.3989], ["O", 0.3625, 0.4388, 0.3596], ["Tb", 0.4538, 0.421, 0.7994], ["Tb", 0.7487, 0.0688, 0.3107], ["O", 0.4661, 0.1908, 0.6495], ["O", 0.0818, 0.3703, 0.6436], ["O", 0.6044, 0.1245, 0.2624], ["Tb", 0.5609, 0.8525, 0.4138], ["O", 0.3217, 0.8535, 0.2782], ["Tb", 0.4365, 0.1254, 0.8431], ["O", 0.1518, 0.6477, 0.4551], ["O", 0.919, 0.076, 0.4921], ["O", 0.9292, 0.6387, 0.6444], ["O", 0.7953, 0.7295, 0.4041], ["O", 0.7698, 0.032, 0.3938], ["O", 0.0449, 0.9235, 0.5833], ["O", 0.2426, 0.9113, 0.6551], ["O", 0.7856, 0.4456, 0.7916], ["Tb", 0.9735, 0.9598, 0.4336], ["Tb", 0.0454, 0.0634, 0.272], ["Tb", 0.777, 0.2509, 0.771], ["O", 0.9763, 0.9757, 0.3465], ["O", 0.5816, 0.4927, 0.5401], ["Tb", 0.8734, 0.2025, 0.4433], ["O", 0.4478, 0.2402, 0.7748], ["Tb", 0.7755, 0.5354, 0.7123], ["Tb", 0.0192, 0.859, 0.6663], ["O", 0.8145, 0.0991, 0.6218], ["Tb", 0.5111, 0.9144, 0.761], ["O", 0.7483, 0.7889, 0.5427], ["O", 0.9528, 0.7236, 0.8649], ["O", 0.4573, 0.3062, 0.4346], ["Tb", 0.6956, 0.3675, 0.2876], ["O", 0.7252, 0.4436, 0.4221], ["O", 0.808, 0.363, 0.6926], ["Tb", 0.881, 0.9874, 0.5704], ["O", 0.9709, 0.9539, 0.8236], ["Tb", 0.7734, 0.783, 0.3248], ["O", 0.2668, 0.2579, 0.5814], ["Tb", 0.4819, 0.3657, 0.6122], ["Tb", 0.9545, 0.4605, 0.6263], ["Tb", 0.5366, 0.672, 0.5204], ["O", 0.596, 0.0902, 0.8156], ["Tb", 0.7758, 0.5114, 0.8664], ["Tb", 0.1608, 0.284, 0.6987], ["Tb", 0.0464, 0.1814, 0.817], ["O", 0.2187, 0.9716, 0.8685], ["O", 0.5205, 0.3157, 0.2317], ["O", 0.2344, 0.3341, 0.7801], ["Tb", 0.039, 0.9367, 0.9015], ["O", 0.1146, 0.1595, 0.8971], ["O", 0.8252, 0.8568, 0.6532], ["O", 0.6099, 0.8331, 0.3254], ["O", 0.1574, 0.6089, 0.5854], ["O", 0.0724, 0.8416, 0.454], ["O", 0.3636, 0.4369, 0.6651], ["O", 0.3162, 0.042, 0.3585], ["O", 0.7531, 0.2542, 0.3456], ["O", 0.9479, 0.1839, 0.7432], ["O", 0.4313, 0.7681, 0.6957], ["O", 0.5123, 0.298, 0.3345], ["O", 0.6508, 0.564, 0.3095], ["O", 0.7627, 0.3536, 0.5829], ["Tb", 0.0012, 0.3957, 0.3188], ["Tb", 0.0985, 0.8397, 0.8023], ["Tb", 0.9203, 0.6348, 0.4227], ["O", 0.4069, 0.5729, 0.2396], ["O", 0.0483, 0.3736, 0.4011], ["Tb", 0.3442, 0.0551, 0.2762], ["Tb", 0.3545, 0.8021, 0.6217], ["O", 0.0566, 0.7121, 0.3552], ["O", 0.4667, 0.9874, 0.4263], ["O", 0.3152, 0.9352, 0.7741], ["Tb", 0.2866, 0.2142, 0.3737], ["Tb", 0.256, 0.5345, 0.4262], ["H", 0.7772, 0.8864, 0.2203], ["H", 0.5981, 0.1036, 0.226], ["H", 0.5326, 0.3313, 0.1951], ["H", 0.3186, 0.538, 0.2242], ["H", 0.8891, 0.2608, 0.8766], ["H", 0.452, 0.3425, 0.9029], ["H", 0.2138, 0.2121, 0.8972], ["H", 0.6727, 0.2386, 0.9018]]}, "structure_after_r2scan": {"lattice_angstrom": [[11.424, 0.0, 0.0], [-5.712, 9.894, 0.0], [0.0, 0.0, 25.844]], "sites_fractional": [["W", 0.188, 0.665, 0.0691], ["Se", 0.8558, 0.3321, 0.0038], ["Se", 0.8529, 0.3317, 0.134], ["W", 0.3543, 0.9964, 0.0685], ["Se", 0.0221, 0.6654, 0.0042], ["Se", 0.0214, 0.6651, 0.134], ["W", 0.1864, 0.1654, 0.0694], ["Se", 0.8553, 0.8333, 0.0043], ["Se", 0.8541, 0.8299, 0.1332], ["W", 0.3548, 0.5001, 0.0688], ["Se", 0.0197, 0.166, 0.0053], ["Se", 0.0204, 0.1646, 0.1349], ["W", 0.5211, 0.8309, 0.0682], ["Se", 0.1866, 0.4977, 0.0045], ["Se", 0.1883, 0.4991, 0.1341], ["W", 0.5201, 0.3304, 0.0682], ["Se", 0.1892, 0.0006, 0.0052], ["Se", 0.1889, 0.9986, 0.1339], ["W", 0.6874, 0.6646, 0.0677], ["Se", 0.3525, 0.3317, 0.0044], ["Se", 0.3533, 0.3332, 0.133], ["W", 0.8545, 0.9988, 0.0696], ["Se", 0.5204, 0.6646, 0.0032], ["Se", 0.5231, 0.6659, 0.1331], ["W", 0.6885, 0.1653, 0.068], ["Se", 0.354, 0.8302, 0.0036], ["Se", 0.3551, 0.8308, 0.1338], ["W", 0.855, 0.4983, 0.0686], ["Se", 0.52, 0.1633, 0.0036], ["Se", 0.5209, 0.1619, 0.132], ["W", 0.0222, 0.8319, 0.0692], ["Se", 0.6875, 0.4969, 0.0034], ["Se", 0.6883, 0.4993, 0.1324], ["W", 0.0204, 0.332, 0.0698], ["Se", 0.6887, 0.9983, 0.0039], ["Se", 0.6866, 0.9983, 0.1332], ["O", 0.1203, 0.9338, 0.2517], ["O", 0.9509, 0.2143, 0.2848], ["O", 0.9194, 0.2654, 0.8388], ["O", 0.1539, 0.1527, 0.4409], ["O", 0.8997, 0.5153, 0.2762], ["Tb", 0.7895, 0.6647, 0.5818], ["Tb", 0.7982, 0.0068, 0.6949], ["Tb", 0.5331, 0.6499, 0.6799], ["Tb", 0.3375, 0.0868, 0.7151], ["Tb", 0.763, 0.7512, 0.7971], ["Tb", 0.4243, 0.4271, 0.2788], ["O", 0.3428, 0.7389, 0.3819], ["Tb", 0.3813, 0.7279, 0.2995], ["O", 0.609, 0.5777, 0.7476], ["Tb", 0.57, 0.5203, 0.3945], ["O", 0.8751, 0.5952, 0.5173], ["O", 0.2906, 0.4685, 0.5053], ["Tb", 0.2899, 0.0516, 0.5856], ["O", 0.4429, 0.6673, 0.6], ["O", 0.4785, 0.9973, 0.5958], ["O", 0.2872, 0.9338, 0.5176], ["Tb", 0.304, 0.2792, 0.4982], ["O", 0.6394, 0.2853, 0.8926], ["O", 0.5486, 0.8687, 0.4979], ["O", 0.6424, 0.073, 0.7129], ["O", 0.8113, 0.9355, 0.249], ["O", 0.1402, 0.073, 0.7052], ["Tb", 0.5106, 0.0312, 0.5097], ["Tb", 0.0979, 0.7416, 0.5268], ["O", 0.4609, 0.2239, 0.5393], ["Tb", 0.6531, 0.1709, 0.6345], ["O", 0.6886, 0.2163, 0.4716], ["Tb", 0.6781, 0.3903, 0.5076], ["O", 0.3924, 0.2938, 0.875], ["Tb", 0.2474, 0.4744, 0.5893], ["O", 0.9216, 0.7434, 0.7464], ["O", 0.6474, 0.5501, 0.6466], ["O", 0.4974, 0.6435, 0.4362], ["Tb", 0.2428, 0.864, 0.4102], ["O", 0.6729, 0.8564, 0.7589], ["Tb", 0.0903, 0.7256, 0.2768], ["O", 0.25, 0.2148, 0.2843], ["O", 0.17, 0.5777, 0.2841], ["O", 0.6384, 0.5764, 0.851], ["Tb", 0.5665, 0.2156, 0.3979], ["O", 0.3587, 0.4494, 0.3563], ["Tb", 0.4523, 0.4194, 0.7995], ["Tb", 0.7482, 0.0767, 0.312], ["O", 0.4658, 0.1999, 0.6516], ["O", 0.0747, 0.3681, 0.6407], ["O", 0.5994, 0.1286, 0.2653], ["Tb", 0.5582, 0.8585, 0.4131], ["O", 0.3218, 0.8656, 0.2718], ["Tb", 0.435, 0.1227, 0.8442], ["O", 0.1404, 0.6576, 0.4586], ["O", 0.9168, 0.0912, 0.4931], ["O", 0.9248, 0.6367, 0.6452], ["O", 0.7834, 0.7329, 0.3997], ["O", 0.7728, 0.0381, 0.3954], ["O", 0.0454, 0.9071, 0.5812], ["O", 0.2408, 0.9106, 0.6567], ["O", 0.7854, 0.4446, 0.7913], ["Tb", 0.9522, 0.9636, 0.4309], ["Tb", 0.0381, 0.0717, 0.2695], ["Tb", 0.779, 0.2506, 0.769], ["O", 0.9638, 0.9802, 0.3427], ["O", 0.5866, 0.5115, 0.5423], ["Tb", 0.8706, 0.2155, 0.443], ["O", 0.4512, 0.2401, 0.7762], ["Tb", 0.772, 0.5331, 0.7112], ["Tb", 0.0206, 0.8575, 0.6661], ["O", 0.791, 0.0838, 0.619], ["Tb", 0.5107, 0.9136, 0.7643], ["O", 0.7533, 0.8042, 0.5376], ["O", 0.9491, 0.7235, 0.8651], ["O", 0.4463, 0.3132, 0.4351], ["Tb", 0.6882, 0.375, 0.287], ["O", 0.7161, 0.4507, 0.4214], ["O", 0.8027, 0.3584, 0.6903], ["Tb", 0.8888, 0.9969, 0.5686], ["O", 0.9742, 0.9529, 0.8223], ["Tb", 0.7666, 0.7855, 0.3199], ["O", 0.2539, 0.2508, 0.5843], ["Tb", 0.478, 0.3705, 0.6102], ["Tb", 0.9475, 0.4602, 0.6228], ["Tb", 0.5359, 0.6796, 0.5204], ["O", 0.6027, 0.0927, 0.818], ["Tb", 0.7742, 0.5065, 0.8665], ["Tb", 0.1592, 0.2813, 0.6945], ["Tb", 0.0485, 0.1798, 0.8131], ["O", 0.217, 0.9688, 0.8703], ["O", 0.5059, 0.3066, 0.2312], ["O", 0.2348, 0.3341, 0.7767], ["Tb", 0.0376, 0.9381, 0.9013], ["O", 0.1149, 0.1612, 0.8958], ["O", 0.8261, 0.8562, 0.6497], ["O", 0.6062, 0.8386, 0.3247], ["O", 0.1609, 0.6238, 0.5872], ["O", 0.0482, 0.8449, 0.4545], ["O", 0.3601, 0.4433, 0.6641], ["O", 0.3109, 0.0501, 0.3595], ["O", 0.7524, 0.2653, 0.3455], ["O", 0.9453, 0.1832, 0.7401], ["O", 0.4238, 0.7645, 0.6999], ["O", 0.5023, 0.3044, 0.3336], ["O", 0.6427, 0.5646, 0.305], ["O", 0.7568, 0.3461, 0.5808], ["Tb", 0.9954, 0.4071, 0.3186], ["Tb", 0.096, 0.8388, 0.802], ["Tb", 0.9173, 0.6414, 0.4221], ["O", 0.3843, 0.5763, 0.2373], ["O", 0.0435, 0.3877, 0.4009], ["Tb", 0.3432, 0.0687, 0.2775], ["Tb", 0.3491, 0.7972, 0.6276], ["O", 0.0639, 0.7262, 0.3576], ["O", 0.4734, 0.999, 0.4233], ["O", 0.3198, 0.9402, 0.7773], ["Tb", 0.2783, 0.2234, 0.3727], ["Tb", 0.2466, 0.5481, 0.4288], ["H", 0.7454, 0.8967, 0.2219], ["H", 0.577, 0.0894, 0.2311], ["H", 0.5165, 0.3165, 0.1945], ["H", 0.2872, 0.5442, 0.2367], ["H", 0.8952, 0.2624, 0.8746], ["H", 0.4474, 0.3453, 0.9038], ["H", 0.2144, 0.2135, 0.895], ["H", 0.6749, 0.228, 0.8809]]}, "definitions": "The barrier for holes is the channel's valence edge less the insulator's, and that for electrons is the insulator's conduction edge less the channel's. By our own rule, the glass's valence edge passes over one filled level for every 20 anions, which in oxides usually puts it 0.2 to 0.7 eV under the highest, and with nitrogen can put it further. Its conduction edge passes over up to as many empty levels that are spread over fewer than ten atoms.", "run_times": ["r²SCAN and HSE06 on the channel in our DFT code, 2 runs (3 to 12 atoms): 24 to 45 s each on 16 vCPUs (AMD EPYC, Intel Xeon).", "melt, quench and vibrations of the glass with PET-MAD, 6 runs (95 atoms): 2,027 to 2,539 s each on 4 vCPUs (AMD EPYC).", "r²SCAN relaxation of the glass in our DFT code, 6 runs (95 atoms): 109 to 561 s each on 16 vCPUs (AMD EPYC, Intel Xeon).", "levels of the glass in our DFT code, once with HSE06 and twice with dielectric-dependent PBE0, 6 runs (95 atoms): 208 to 405 s each on 16 vCPUs (AMD EPYC).", "melt and quench of the film with PET-MAD, 16 runs (127 atoms): 1,798 to 2,448 s each on 4 vCPUs (AMD EPYC).", "relaxation of the sheet on the film with PET-MAD and D3, 16 runs (163 atoms): 345 to 627 s each on 4 vCPUs (AMD EPYC).", "r²SCAN+rVV10 relaxation of the stack in our DFT code, 16 runs (163 atoms): 105 to 261 s each on 16 vCPUs (AMD EPYC, Intel Xeon)."]}